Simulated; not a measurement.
{"formula": "Na2MgCrH6", "space_group": "P4/mmm", "property": "Bader charges", "method": {"name": "r²SCAN, with Bader's analysis of the density", "program": "our DFT code", "known_error": "In our tests on over 100 crystals, our DFT code's and VASP's mean charges of an element differed by 0.01 e in the median, and by about 0.3 e at most, in perchlorates, where our DFT code's match a calculation with all the electrons."}, "notes": ["Sites are numbered by element in the order of the structure's list, and are given only where an element's atoms differ by 0.05 e or more.", "A Bader charge is not an oxidation state: in a salt it's usually smaller, and in an alloy it also counts how the atoms share the space.", "Our own script averages the atoms' charges, and gives any maximum of the density on a bond between two like atoms of a non-metal or metalloid to those atoms.", "Electrons between the atoms, as in an electride, count as an atom's unless the density has a maximum there.", "The remaining notes are on the crystal's structure and ground state.", "r²SCAN can give a metal moments that are too large, or that the real one lacks, and can choose the wrong order.", "r²SCAN puts the magnetic metals Cr, Fe and Co too low in energy beside many of their compounds, so this crystal's energy above the hull may be too high."], "caution": "The crystal's structure or ground state is in some doubt; see the notes after the results.", "structure": {"cell": {"a": 3.782, "c": 7.397}, "sites": [["Na", "2g", 0, 0, 0.2622], ["Mg", "1c", 0.5, 0.5, 0], ["Cr", "1d", 0.5, 0.5, 0.5], ["H", "2e", 0, 0.5, 0.5], ["H", "2f", 0, 0.5, 0], ["H", "2h", 0.5, 0.5, 0.2613]], "relaxed_in": "r²SCAN", "starting_structure": "a calculated one, made by putting other elements into a structure from the Materials Project or the Crystallography Open Database and relaxing it with the learned potential PET-OMat"}, "values": {"mean_charges_e": {"Na": 0.87, "Mg": 1.65, "Cr": 1.01, "H": -0.73}, "charges_of_unlike_sites_e": {"H1": -0.63, "H2": -0.84, "H3": -0.72}, "mean_basin_volumes_Å3": {"Na": 9.2, "Mg": 5.7, "Cr": 13.0, "H": 11.4}}, "ground_state": {"method": "r²SCAN", "program": "our DFT code", "energy_above_hull_meV_per_atom": 38, "magnetic_order": "antiferromagnetic", "kind_of_order_is_decided_in_this_method": false}, "notes_on_the_results": {"notes": ["The remaining notes are on the crystal's structure and ground state.", "The magnetic order is undecided, since the lowest states are too close to rank with confidence."]}, "run_times": {"this_property": ["Our DFT code, r²SCAN single point with Bader charges (20 atoms, 400 k-points, spin-polarised): 15 s on 16 vCPUs (Intel Xeon)."]}}